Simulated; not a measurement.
{"formula": "Ba2Pd5Ga3", "space_group": "Ibam", "property": "relaxed structure and formation energy", "method": {"name": "r²SCAN", "program": "dft", "known_error": "On alloys and other crystals with few anions or none in our tests, it missed measured formation enthalpies by 0.05 eV per atom and volumes by 1.5% on average. Its competing phases and elements may have used any of our builds. Put on one zero, their energies agreed within 0.13 meV per atom in nine of ten, but about one magnetic run in fifty ended in another state."}, "notes": ["A learned potential took the relaxation's first steps, and DFT finished it. No distortion of lower symmetry was looked for, except any that an order of spins or orbitals brings, so the crystal may be unstable against one.", "The hull is built from a list of measured and predicted phases of these elements, in the same method. Most of those were relaxed by a learned potential and then loosely by DFT, which in a few left the potential's cell as it was.", "In our tests the cohesive energies of 22 transition metals missed by 0.4 eV per atom on average, and a compound carries its elements' errors in proportion.", "The states at the Fermi level are averaged over about 0.1 eV.", "A label such as Pd1 counts that element's sites, in the structure's order.", "The formation energy is relative to bcc Ba, fcc Pd (ferromagnetic in r²SCAN, unlike the real metal; the moments lower that metal by about 10 meV per Pd atom) and α-Ga.", "Our list of phases has no other structure of this formula, so none was compared."], "values": {"formation_energy_eV_per_atom": -0.679, "energy_above_hull_meV_per_atom": 79, "cohesive_energy_eV_per_atom": 3.99, "band_gap_eV": 0.0, "states_at_fermi_level_per_eV_per_atom": 0.38, "unenhanced_sommerfeld_coefficient_mJ_per_K2_per_mol_of_atoms": 0.9, "density_g_per_cm3": 7.96, "volume_Å3_per_atom": 21.19, "magnetic_order": "none", "dimensions_of_bonding": 3, "is_polar": false, "nearest_neighbours_Å": {"Pd–Ga": 2.53, "Ba–Pd": 3.27}, "neighbours": {"Ba": "10 Pd at 3.27 to 3.50 Å and 6 Ga (3 at 3.46, 1 at 3.51 and 2 at 3.52 Å)", "Pd1": "4 Ga at 2.53 Å, 4 Pd (2 at 3.02 and 2 at 3.26 Å) and 4 Ba at 3.47 Å", "Pd2": "2 Ga at 2.53 Å (107° apart), 5 Pd (2 at 2.83, 1 at 3.02 and 2 at 3.26 Å) and 4 Ba (2 at 3.27 and 2 at 3.44 Å) [1 more Ga at 3.43 Å]", "Pd3": "3 Ga (2 at 2.53 and 1 at 2.59 Å), 2 Pd at 2.83 Å and 4 Ba (1 at 3.46, 1 at 3.48 and 2 at 3.50 Å)", "Ga1": "4 Pd at 2.53 Å, 2 Ga at 3.26 Å and 4 Ba at 3.46 Å [2 more Pd at 3.43 Å]", "Ga2": "5 Pd (4 at 2.53 and 1 at 2.59 Å) and 4 Ba (1 at 3.46, 1 at 3.51 and 2 at 3.52 Å)"}, "lowest_mixture_of_other_formulas": [{"formula": "BaPd3Ga2", "space_group": "Imma", "share_of_atoms": 0.6, "formation_energy_eV_per_atom": -0.776, "structure_is_from": "our own calculations"}, {"formula": "BaPd2Ga", "space_group": "Pmmn", "share_of_atoms": 0.4, "formation_energy_eV_per_atom": -0.732, "structure_is_from": "Alexandria"}], "energy_above_that_mixture_meV_per_atom": 79}, "structure": {"cell": {"a": 10.077, "b": 12.91, "c": 6.516}, "sites": [["Ba", "8j", 0.2488, 0.3655, 0], ["Pd", "4a", 0, 0, 0.25], ["Pd", "8g", 0, 0.2341, 0.25], ["Pd", "8j", 0.1234, 0.615, 0], ["Ga", "4b", 0.5, 0, 0.25], ["Ga", "8j", 0.1196, 0.1174, 0]], "relaxed_in": "r²SCAN", "before_relaxation": {"source": "a calculated one from the Alexandria database", "space_group": "Ibam", "cell": {"a": 10.174, "b": 13.093, "c": 6.537}, "sites": [["Ba", "8j", 0.2471, 0.3661, 0], ["Pd", "4a", 0, 0, 0.25], ["Pd", "8g", 0, 0.2334, 0.25], ["Pd", "8j", 0.1238, 0.6163, 0], ["Ga", "4b", 0.5, 0, 0.25], ["Ga", "8j", 0.1213, 0.1173, 0]]}}, "notes_on_the_results": {"notes": ["No lower state came from starting with parallel spins."]}, "run_times": {"relaxation_and_ground_state": ["The learned potential PET-MAD, first guess at the structure, which DFT may not use (20 atoms): 13 s on 4 vCPUs (Intel Xeon).", "r²SCAN single point, 2 runs (20 atoms): 40 s (96 k-points, light settings) and 54 s (24 k-points, spin-polarised) on 4 vCPUs (Intel Xeon).", "r²SCAN single point, 3 runs (20 atoms): from 14 s (96 k-points, spin-polarised, light settings) to 33 s (256 k-points) on 16 vCPUs (Intel Xeon), summing to 74 s.", "r²SCAN relaxation, 2 runs (20 atoms): 29 s (96 k-points, 5 steps) and 34 s (256 k-points, 4 steps) on 16 vCPUs (Intel Xeon).", "r²SCAN single point with band energies (20 atoms, 96 k-points, bands at 102 k-points): 48 s on 16 vCPUs (Intel Xeon).", "Together these used 56 vCPU-minutes."]}}